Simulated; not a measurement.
{"formula": "Tl2Mn2Cl7", "space_group": "C2/m", "property": "magnetic ground state among collinear orders", "method": {"name": "r²SCAN+U+rVV10 (U = 1.7 eV on Mn)", "program": "dft", "known_error": "On oxides and halides with a U in our tests, it told rightly whether a magnet has a net moment or is an antiferromagnet in 158 of 184, missed measured ordered moments by 0.3 μB on average, and gave an order to 10 of 11 that really have none. Its competing phases and elements may have used any of our builds. Put on one zero, their energies agreed within 0.13 meV per atom in nine of ten, but about one magnetic run in fifty ended in another state."}, "notes": ["The moments are spins alone, and a site's is that within a sphere whose radius is about 0.4 of its atom's shortest bond.", "A label such as Cl1 counts that element's sites, in the structure's order.", "The values with spin–orbit coupling rest on a further run, with no atom moved and the spins started along c. All the others leave it out.", "In our tests on five chlorides and bromides, the gap in r²SCAN with a U was up to 1.5 eV too narrow."], "caution": "Some of these results are doubtful; see the notes after them.", "values": {"magnetic_order": "antiferromagnetic", "kind_of_order_is_decided_in_this_method": true, "net_moment_μB_per_formula_unit": 0.0, "site_moments_μB": {"Mn": [4.09, -4.09], "Cl1": [0.05, -0.05], "Cl2": [0.04, -0.04]}, "with_spin_orbit": {"sizes_of_spin_moments_μB": {"Mn": 4.09}}, "without_it_on_the_same_k_points": {"sizes_of_spin_moments_μB": {"Mn": 4.09}}, "list_of_orders": [{"order": "the ground state's order (spins opposed in half of the Mn–Mn pairs at 3.72 Å, none at 4.87 Å, all at 5.15 Å and none at 7.43 Å)", "energy_meV_per_magnetic_atom": -21}, {"order": "spins opposed in half of the Mn–Mn pairs at 3.72 Å, none at 4.87 Å, all at 5.15 Å and all at 7.43 Å", "energy_meV_per_magnetic_atom": -16.9}, {"order": "parallel spins", "energy_meV_per_magnetic_atom": 0}, {"order": "spins opposed in all of the Mn–Mn pairs at 3.72 Å, none at 4.87 Å, none at 5.15 Å and none at 7.43 Å", "energy_meV_per_magnetic_atom": 2.7}, {"order": "spins opposed in half of the Mn–Mn pairs at 3.72 Å, all at 4.87 Å, all at 5.15 Å and none at 7.43 Å", "energy_meV_per_magnetic_atom": 103}]}, "structure": {"cell": {"a": 14.967, "b": 5.16, "c": 7.592, "beta": 109.3}, "sites": [["Tl", "4i", 0.4061, 0, 0.1137], ["Mn", "4i", 0.1608, 0, 0.4942], ["Cl", "2c", 0, 0, 0.5], ["Cl", "4i", 0.1007, 0, 0.1719], ["Cl", "4i", 0.2083, 0, 0.8225], ["Cl", "4i", 0.3277, 0, 0.501]], "relaxed_in": "r²SCAN+U+rVV10 (U = 1.7 eV on Mn)", "starting_structure": "a calculated one from the Alexandria database"}, "ground_state": {"method": "r²SCAN+U+rVV10", "program": "dft", "energy_above_hull_meV_per_atom": 66}, "notes_on_the_results": {"notes": ["By their coarse meshes of k-points, the list's energies can be several meV off.", "Spins are opposed in half of the Mn–Mn pairs at 3.69 Å and in none at 4.84 Å. The spins form (1 −1 0) layers 1.6 to 3.3 Å apart, two up and two down. The pairs that Cl bridges at over 140° are Mn–Cl–Mn at 4.84 Å (180°), all parallel; and Mn–Cl–Mn at 5.16 Å (173°), all opposed.", "This is the lowest state found from 12 collinear starts. The list's distances and energies, per Mn, are from rougher runs with fewer k-points, on the structure relaxed from parallel spins. With the two compared states relaxed and with the full k-points, this state lies 23 meV per Mn below parallel spins. The list leaves out further states, from +6.7 up. In the list, the states at 0, +2.7 and +103 are metals.", "The electrons with a U may settle in several states, and this is the lowest that a search found in this cell."]}}